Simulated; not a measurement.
{"formula": "NiCu", "space_group": "P6_3/mmc", "property": "magnetocrystalline anisotropy and orbital moments", "method": {"name": "r²SCAN with spin–orbit coupling, in the projected form, by second variation, summed by tetrahedra", "program": "dft", "known_error": "On 20 ferromagnetic metals in our tests, given their measured structures and orders, it had the measured easy direction for 16 and the anisotropy constant within a factor of two for 10, but another order can reverse its sign. r²SCAN has no unique form for spins that can tilt. On 60 random magnets with small cells, in the DFT code but with smearing, older PAW data and coarser k-meshes, the spin–orbit part in its multicollinear form, which we trust less, differed from the projected form's by a median of 21%, and had the other sign for 6. In the projected form, second variation came within 10% of self-consistent runs for 56 of the 58 of those that had both."}, "notes": ["The anisotropy is for 0 K, and includes the dipolar energy. We haven't tested the orbital moments against measurements."], "caution": "Some of these results are doubtful; see the notes after them.", "structure": {"cell": {"a": 2.478, "c": 8.193}, "sites": [["Ni", "2c", "1/3", "2/3", 0.25], ["Cu", "2a", 0, 0, 0]], "relaxed_in": "r²SCAN", "starting_structure": "a calculated one from the Alexandria database"}, "values": {"anisotropy_constant_MJ_per_m3": -0.024, "anisotropy_energy_meV_per_magnetic_atom": -0.0032, "easy_plane_at_right_angles_to": "c", "direction_is_clear_of_the_k_point_error": false, "orbital_moments_μB": {"spins along c": {"Ni": 0.05}, "spins along a": {"Ni": 0.037}}}, "ground_state": {"method": "r²SCAN", "program": "dft", "energy_above_hull_meV_per_atom": 49, "magnetic_order": "antiferromagnetic", "kind_of_order_is_decided_in_this_method": false}, "notes_on_the_results": {"notes": ["In the calculated order, spins are parallel out to 4.29 Å, and opposed in all of the Ni–Ni pairs at 4.34 Å and in none at 4.96 Å. The real crystal's pattern can be another.", "Spin–orbit coupling is added to the collinear state by second variation. In r²SCAN the spin moments within atomic spheres are Ni ±0.46 μB.", "The spins come out lying in the plane at right angles to c. Along c they cost 0.0032 meV per magnetic atom more, so K = −0.024 MJ/m³, to within about 0.149 from the k-points and how they are summed. K is too near its error, so which direction is easier isn't settled.", "In meV per magnetic atom, the energy along a less that along c is made of +0.0002 from spin–orbit coupling in second variation with smearing, +0.0020 from removing the smearing and −0.0053 from the dipolar fields between the atoms (without a sample's shape). Half the change in each element's spin–orbit energy is Ni −0.0035, Cu +0.0008. That splits what two elements cause together equally between them, and would add up to the first part if second order were exact. Here the shares add up to −0.0027, which is far from it, so they are at best a rough guide to which element causes the anisotropy.", "Orbital moments are means over a site's atoms, projected on orthogonalised (Löwdin) atomic orbitals, in second variation, and positive where parallel to the atom's spin.", "The elements' parts add up to far more than the first part, as second order isn't enough, so second variation may be far off a self-consistent result.", "The dipolar part is summed over the spin density of the run without spin–orbit coupling. It leaves out each atom's field on itself, taking an atom to be all the points that lie nearest to it.", "In its projected form, r²SCAN sees the spin density only along the direction that is being tested, so a tilt of the spins away from that direction has no exchange field.", "By the DFT code's own check, second variation's spin–orbit part may be off even in sign, through terms of higher order in the coupling or too coarse a k-mesh.", "The finest k-mesh has 30,375 points. The directions' energies are summed on it by tetrahedra, which have no smearing but converge more slowly with the k-mesh. The density, the spin and orbital moments and the elements' shares have a Gaussian smearing of 0.1 eV. The PAW data and the cutoff, of 528 eV, are the defaults of the DFT code.", "The remaining notes are on the crystal's structure and ground state.", "Another structure of this formula, one from the Materials Project in space group R-3m, lies 10 meV per atom below the crystal.", "The magnetic order is undecided, since the lowest states are too close to rank with confidence. DFT often gives a metal weak moments that the real one lacks, so this one's may not be real."]}, "run_times": {"this_property": ["r²SCAN single point (4 atoms, 1,125 k-points, spin-polarised): 11 s on 4 vCPUs (Intel Xeon).", "NumPy and SciPy, dipolar sum over the spin density: 1 s on 4 vCPUs (Intel Xeon).", "r²SCAN single point with force-theorem magnetic anisotropy, continued from the converged state, 2 runs (4 atoms, 1,125 k-points, spin-polarised): 85 s (9,000-point k-mesh for the non-self-consistent bands) and 2.3 min (30,375-point k-mesh for the non-self-consistent bands) on 4 vCPUs (Intel Xeon).", "Together these used 16 vCPU-minutes."]}}